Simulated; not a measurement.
{"material": "Hf₂Pd on Ge(001)", "family": "metallic compounds on silicon and germanium", "design": {"semiconductor": "Ge", "face": "(001)", "contact": "Hf2Pd"}, "name": "Hf₂Pd on Ge(001)", "semiconductor": "Ge", "semiconductor_face": "(001)", "contact": "Hf2Pd", "contact_structure": "relaxed from COD 1522586", "contact_space_group": "I4/mmm", "spin": "none, so any magnetic order is left out", "terminating_element": null, "segregated_element": null, "method": "Periodic cells of alternating semiconductor and contact, each with two interfaces and its own orientation of the contact, which takes the strain. The learned potential PET-MAD chose each cell's endings and arrangement. Our DFT code then relaxed all but the semiconductor's middle in r²SCAN (PAW, 480 eV). A barrier joins r²SCAN's Fermi level to the bulk's HSE06 band edges through the electrostatic potential in that middle, with spin–orbit coupling in the valence edge. It and the interface energy are means of the cell's two interfaces. The interface energy is against the bulk semiconductor and the strained contact, whose strain energy is the learned potential's, at the chemical potentials given, which are in the middle of any range that is left free, and against the pure element for any added atoms. That with no reservoir has each cell at the potentials that favour it least, of those that the two crystals allow. A relaxation has settled once its forces are under 0.12 eV/Å and the next step promises under 0.03 eV, or once they are under 0.35 eV/Å and two steps have gained under 0.03 eV.", "check_against_measurements": {"summary": "This method failed its comparison with measurements on such contacts. Against published barriers of 12 compound contacts on Si and Ge, half of them sputtered nitrides and most with one reading, it was 0.30 eV off (root mean square). The difference between two contacts was 0.36 eV off, which is worse than the 0.26 eV of predicting none, and had the right sign in only 7 of 18 pairs that differ by 0.2 eV or more. Three of the nitrides, including the worst miss, had an amorphous layer at the interface, which the calculation lacks, but it fails without them too. SiGe and interface energies are unchecked. So these values are this method's, and aren't known to be a real contact's.", "properties": {}}, "known_limit": "In the comparison with measurements, six of the seven contacts on Ge whose electron barriers were calculated under 0.35 eV measure 0.49 to 0.60 eV. So a low calculated electron barrier on Ge, or a high one for holes, is probably not a real contact's.", "notes": ["every interface is clean and at 0 K; the search lets the outer 3 to 4 Å of each crystal mix, which for a reactive metal can take up most or all of the contact, as that may be only 11 Å thick", "the search is short and can miss the lowest arrangement, and the barriers have no image lowering or band bending", "the k-mesh is shifted to leave out the zone's centre, so states at a band's very edge aren't sampled; a negative barrier means that the Fermi level lies in the band, and its size is rough", "VASP supplied the band edges' small steps from the k-mesh to the true extrema, and the spin–orbit shift"], "caution": "Some of these results are doubtful; see the notes after them.", "electron_barrier_eV": 0.57, "hole_barrier_eV": 0.09, "hse06_band_gap_eV": 0.65, "interface_energy_J_per_m2": 0.4, "interface_energy_with_no_reservoir_J_per_m2": 0.63, "values_are": "means over the cells", "cells_without_a_result": 0, "barrier_standard_error_eV": 0.14, "barrier_standard_error_is": "from the 0.14 eV by which such a contact's cells usually scatter", "chemical_potentials_against_the_elements_eV": {"Ge": 0.0, "Hf": -0.39, "Pd": -0.78}, "cells": [{"contact_face": "(001)", "contact_strains_percent": [-2.9, -2.9], "area_angstrom2": 80.5, "formula": "Ge77Hf40Pd17", "electron_barrier_eV": 0.57, "hole_barrier_eV": 0.09, "interface_energy_J_per_m2": 0.4, "depth_of_the_deepest_atom_whose_bonding_differs_from_the_bulks_angstrom": 5.8, "k_mesh": [4, 4, 1], "largest_force_eV_per_angstrom": 0.082, "relaxation_settled": true, "thickest_mixed_layer_angstrom": 3.2, "contact_atoms": 57, "contact_atoms_over_3.6_angstrom_from_the_semiconductors": 20, "structure_from_the_learned_potential": {"lattice_angstrom": [[4.013, 8.027, 0.0], [-8.027, 4.013, 0.0], [0.133, -2.209, 34.57]], "species": ["Pd", "Pd", "Pd", "Pd", "Pd", "Pd", "Pd", "Pd", "Ge", "Ge", "Hf", "Hf", "Hf", "Hf", "Hf", "Ge", "Ge", "Hf", "Hf", "Hf", "Pd", "Ge", "Ge", "Ge", "Ge", "Ge", "Ge", "Ge", "Ge", "Ge", "Ge", "Ge", "Ge", "Ge", "Ge", "Ge", "Ge", "Ge", "Ge", "Ge", "Ge", "Ge", "Ge", "Ge", "Ge", "Ge", "Ge", "Ge", "Ge", "Ge", "Ge", "Ge", "Ge", "Ge", "Ge", "Ge", "Ge", "Ge", "Ge", "Ge", "Ge", "Ge", "Ge", "Ge", "Ge", "Ge", "Ge", "Ge", "Ge", "Ge", "Ge", "Ge", "Ge", "Ge", "Ge", "Ge", "Ge", "Ge", "Ge", "Ge", "Ge", "Ge", "Ge", "Ge", "Ge", "Hf", "Ge", "Ge", "Hf", "Ge", "Ge", "Ge", "Ge", "Ge", "Hf", "Hf", "Hf", "Hf", "Hf", "Hf", "Ge", "Ge", "Hf", "Hf", "Hf", "Hf", "Hf", "Hf", "Hf", "Hf", "Pd", "Pd", "Pd", "Pd", "Pd", "Pd", "Pd", "Pd", "Hf", "Hf", "Hf", "Hf", "Hf", "Hf", "Hf", "Hf", "Hf", "Hf", "Hf", "Hf", "Hf", "Hf", "Hf", "Hf"], "cartesian_positions_angstrom": [[-0.244, 5.035, -14.585], [2.004, 8.927, -14.443], [-4.169, 7.23, -14.471], [2.983, 6.151, -14.481], [-2.207, 11.041, -14.304], [-1.002, 8.421, -13.848], [1.039, 1.855, -14.099], [-2.867, 3.56, -14.009], [-4.755, 4.934, -13.352], [1.849, 4.085, -13.196], [-2.221, 6.214, -12.903], [0.933, 6.699, -12.547], [3.773, 8.2, -12.424], [-0.686, 3.337, -12.401], [-3.754, 9.107, -12.187], [1.205, 9.472, -12.065], [-5.868, 3.069, -11.666], [-5.937, 5.917, -10.965], [-1.072, 8.487, -10.895], [-3.328, 3.95, -10.922], [1.457, 4.578, -10.75], [-0.858, 5.586, -10.616], [-3.379, 6.8, -10.509], [2.772, 6.561, -10.285], [-1.008, 1.961, -10.029], [-2.905, 10.104, -9.494], [-6.032, 4.361, -8.647], [-1.812, 4.074, -8.649], [-6.034, 7.534, -8.604], [2.164, 8.155, -8.554], [-2.12, 7.902, -8.452], [-3.985, 4.015, -7.224], [0.041, 8.03, -7.183], [0.092, 3.983, -7.113], [-4.122, 7.991, -7.072], [-7.947, 4.1, -7.036], [0.0, 10.049, -5.734], [-4.013, 5.97, -5.686], [-4.016, 10.053, -5.689], [-0.013, 2.048, -5.623], [0.027, 6.024, -5.719], [2.007, 6.02, -4.257], [-2.007, 2.007, -4.257], [-2.007, 6.02, -4.257], [-2.007, 10.033, -4.257], [-6.02, 6.02, -4.257], [2.007, 8.027, -2.838], [-2.007, 4.013, -2.838], [-2.007, 8.027, -2.838], [-6.02, 4.013, -2.838], [-6.02, 8.027, -2.838], [-4.013, 8.027, -1.419], [0.0, 0.0, -1.419], [0.0, 4.013, -1.419], [0.0, 8.027, -1.419], [-4.013, 4.013, -1.419], [-4.013, 10.033, 0.0], [0.0, 2.007, 0.0], [0.0, 6.02, 0.0], [0.0, 10.033, 0.0], [-4.013, 6.02, 0.0], [-2.007, 6.02, 1.419], [-2.007, 10.033, 1.419], [-6.02, 6.02, 1.419], [2.007, 6.02, 1.419], [-2.007, 2.007, 1.419], [-2.007, 8.027, 2.838], [-6.02, 4.013, 2.838], [-6.02, 8.027, 2.838], [2.007, 8.027, 2.838], [-2.007, 4.013, 2.838], [0.0, 4.013, 4.257], [0.0, 8.027, 4.257], [-4.013, 4.013, 4.257], [-4.013, 8.027, 4.257], [0.0, 0.0, 4.257], [-0.646, 6.025, 5.726], [0.297, 9.982, 5.636], [-3.328, 6.038, 5.569], [-4.198, 10.056, 5.784], [0.058, 2.028, 5.649], [2.305, 2.314, 6.568], [-1.919, 9.966, 6.65], [-5.606, 4.122, 7.849], [-1.193, 1.978, 7.784], [0.601, 8.482, 8.053], [2.73, 6.656, 8.209], [-3.256, 3.34, 8.294], [-3.611, 6.091, 8.367], [-5.727, 7.883, 8.511], [-0.878, 6.158, 8.374], [-2.029, 8.466, 8.682], [-7.144, 3.574, 9.636], [0.132, 2.988, 9.585], [2.74, 8.794, 10.473], [-5.741, 5.804, 10.593], [-4.012, 9.213, 10.354], [-2.055, 4.267, 10.546], [0.958, 5.442, 10.336], [-0.772, 10.485, 10.411], [0.189, 7.98, 11.092], [-3.146, 6.701, 11.194], [-7.005, 3.682, 12.451], [0.041, 2.925, 12.434], [-1.996, 8.804, 12.738], [-2.907, 1.909, 12.816], [-0.923, 5.933, 12.756], [2.139, 6.818, 12.792], [-5.065, 7.836, 12.865], [-4.047, 4.708, 12.88], [-5.085, 2.739, 14.547], [0.072, 7.867, 14.545], [-0.888, 0.873, 14.362], [-3.967, 9.789, 14.613], [-2.978, 6.837, 14.596], [-1.828, 3.88, 14.449], [1.031, 4.838, 14.561], [-6.126, 5.782, 14.335], [-2.933, 1.821, 16.265], [2.049, 6.838, 16.323], [-6.999, 3.851, 16.256], [-1.949, 8.804, 16.302], [-0.956, 5.824, 16.305], [0.033, 2.81, 16.342], [-5.011, 7.802, 16.377], [-3.995, 4.83, 16.296], [-4.955, 2.785, 18.332], [0.052, 7.852, 18.422], [-0.968, 0.764, 18.423], [-3.908, 9.87, 18.406], [-2.882, 6.823, 18.452], [-2.03, 3.812, 18.391], [0.965, 4.873, 18.465], [-6.017, 5.796, 18.391]]}, "structure_relaxed_in_r2scan": {"lattice_angstrom": [[4.013, 8.027, 0.0], [-8.027, 4.013, 0.0], [0.134, -2.238, 34.592]], "species": ["Pd", "Pd", "Pd", "Pd", "Pd", "Pd", "Pd", "Pd", "Ge", "Ge", "Hf", "Hf", "Hf", "Hf", "Hf", "Ge", "Ge", "Hf", "Hf", "Hf", "Pd", "Ge", "Ge", "Ge", "Ge", "Ge", "Ge", "Ge", "Ge", "Ge", "Ge", "Ge", "Ge", "Ge", "Ge", "Ge", "Ge", "Ge", "Ge", "Ge", "Ge", "Ge", "Ge", "Ge", "Ge", "Ge", "Ge", "Ge", "Ge", "Ge", "Ge", "Ge", "Ge", "Ge", "Ge", "Ge", "Ge", "Ge", "Ge", "Ge", "Ge", "Ge", "Ge", "Ge", "Ge", "Ge", "Ge", "Ge", "Ge", "Ge", "Ge", "Ge", "Ge", "Ge", "Ge", "Ge", "Ge", "Ge", "Ge", "Ge", "Ge", "Ge", "Ge", "Ge", "Ge", "Hf", "Ge", "Ge", "Hf", "Ge", "Ge", "Ge", "Ge", "Ge", "Hf", "Hf", "Hf", "Hf", "Hf", "Hf", "Ge", "Ge", "Hf", "Hf", "Hf", "Hf", "Hf", "Hf", "Hf", "Hf", "Pd", "Pd", "Pd", "Pd", "Pd", "Pd", "Pd", "Pd", "Hf", "Hf", "Hf", "Hf", "Hf", "Hf", "Hf", "Hf", "Hf", "Hf", "Hf", "Hf", "Hf", "Hf", "Hf", "Hf"], "cartesian_positions_angstrom": [[-0.188, 5.073, -14.616], [1.936, 8.958, -14.466], [-4.099, 7.372, -14.448], [2.994, 6.145, -14.455], [-2.137, 11.042, -14.345], [-1.166, 8.245, -14.108], [0.96, 1.848, -14.111], [-2.903, 3.559, -13.958], [-4.78, 5.029, -13.385], [1.832, 4.048, -13.162], [-2.267, 6.154, -12.855], [0.893, 6.7, -12.542], [3.749, 8.167, -12.414], [-0.702, 3.325, -12.387], [-3.814, 9.091, -12.1], [1.177, 9.446, -12.071], [-5.893, 3.096, -11.699], [-5.914, 5.885, -10.958], [-1.131, 8.496, -10.982], [-3.383, 3.904, -10.844], [1.425, 4.568, -10.726], [-0.886, 5.56, -10.615], [-3.366, 6.753, -10.43], [2.765, 6.534, -10.235], [-1.157, 1.969, -10.057], [-2.813, 10.119, -9.506], [-6.029, 4.359, -8.618], [-1.871, 4.078, -8.586], [-6.008, 7.551, -8.598], [2.188, 8.161, -8.532], [-2.068, 7.931, -8.456], [-3.998, 4.014, -7.182], [0.074, 8.009, -7.153], [0.089, 3.967, -7.103], [-4.101, 8.016, -7.08], [-7.924, 4.095, -7.013], [0.001, 10.039, -5.717], [-4.008, 5.995, -5.684], [-4.013, 10.05, -5.68], [-0.017, 2.038, -5.61], [0.027, 6.004, -5.704], [2.007, 6.02, -4.257], [-2.007, 2.007, -4.257], [-2.007, 6.02, -4.257], [-2.007, 10.033, -4.257], [-6.02, 6.02, -4.257], [2.007, 8.027, -2.838], [-2.007, 4.013, -2.838], [-2.007, 8.027, -2.838], [-6.02, 4.013, -2.838], [-6.02, 8.027, -2.838], [-4.013, 8.027, -1.419], [0.0, 0.0, -1.419], [0.0, 4.013, -1.419], [0.0, 8.027, -1.419], [-4.013, 4.013, -1.419], [-4.013, 10.033, 0.0], [0.0, 2.007, 0.0], [0.0, 6.02, 0.0], [0.0, 10.033, 0.0], [-4.013, 6.02, 0.0], [-2.007, 6.02, 1.419], [-2.007, 10.033, 1.419], [-6.02, 6.02, 1.419], [2.007, 6.02, 1.419], [-2.007, 2.007, 1.419], [-2.007, 8.027, 2.838], [-6.02, 4.013, 2.838], [-6.02, 8.027, 2.838], [2.007, 8.027, 2.838], [-2.007, 4.013, 2.838], [0.0, 4.013, 4.257], [0.0, 8.027, 4.257], [-4.013, 4.013, 4.257], [-4.013, 8.027, 4.257], [0.0, 0.0, 4.257], [-0.664, 6.046, 5.736], [0.316, 9.992, 5.589], [-3.307, 6.028, 5.552], [-4.152, 10.055, 5.77], [0.107, 2.019, 5.645], [2.361, 2.294, 6.614], [-1.882, 9.936, 6.639], [-5.549, 4.067, 7.826], [-1.155, 1.863, 7.761], [0.56, 8.473, 7.961], [2.643, 6.558, 8.09], [-3.184, 3.317, 8.28], [-3.593, 6.009, 8.392], [-5.682, 7.882, 8.55], [-0.89, 6.156, 8.39], [-2.058, 8.481, 8.693], [-7.087, 3.628, 9.641], [0.117, 2.964, 9.564], [2.727, 8.743, 10.418], [-5.69, 5.869, 10.576], [-4.014, 9.314, 10.387], [-2.041, 4.265, 10.576], [0.946, 5.398, 10.336], [-0.737, 10.552, 10.396], [0.17, 7.983, 11.036], [-3.092, 6.756, 11.182], [-6.982, 3.716, 12.435], [0.053, 2.884, 12.418], [-1.949, 8.808, 12.766], [-2.92, 1.877, 12.802], [-0.909, 5.95, 12.74], [2.108, 6.827, 12.731], [-5.038, 7.857, 12.86], [-3.996, 4.76, 12.887], [-5.122, 2.818, 14.504], [0.086, 7.871, 14.598], [-0.863, 0.848, 14.33], [-3.961, 9.886, 14.516], [-2.986, 6.887, 14.672], [-1.759, 3.827, 14.334], [1.06, 4.817, 14.556], [-6.124, 5.755, 14.298], [-2.918, 1.844, 16.303], [2.063, 6.851, 16.38], [-7.013, 3.869, 16.329], [-1.946, 8.872, 16.314], [-0.954, 5.812, 16.323], [0.029, 2.808, 16.393], [-5.005, 7.844, 16.382], [-3.989, 4.826, 16.31], [-4.942, 2.805, 18.364], [0.043, 7.857, 18.44], [-0.991, 0.797, 18.496], [-3.917, 9.865, 18.455], [-2.916, 6.862, 18.374], [-2.007, 3.853, 18.453], [1.001, 4.862, 18.455], [-5.991, 5.819, 18.416]]}}], "notes_on_the_results": {"notes": ["in its cell the two crystals have mixed, so the interface isn't abrupt: the barrier there is that of the mixed layer found, and not of the contact's own crystal and face, and the interface energy includes the heat of that reaction, as far as this thin cell and short search let it go", "the search could add or remove atoms at the chemical potentials given, as if from a reservoir, and the interface energy includes what that gained; had the two crystals been their only source, with pure elements left over, the same cells would give 0.63 J/m², or less if those elements reacted in turn"]}, "run_times": ["structure search with the learned potential PET-MAD (134 atoms): 838 s on 16 vCPUs (AMD EPYC).", "r²SCAN relaxation in our DFT code (134 atoms): 694 s on 16 vCPUs (Intel Xeon).", "r²SCAN single point in our DFT code (134 atoms): 542 s on 60 vCPUs (AMD EPYC)."]}